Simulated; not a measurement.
{"formula": "CaYCuTeS2", "space_group": "Cmcm", "property": "orbital make-up of the electronic states", "method": {"name": "r²SCAN, with Löwdin's projections of the states", "program": "our DFT code", "known_error": "In our tests on 61 crystals, our DFT code and VASP agreed within 0.05 eV on a centre and 1 point on a share nine times in ten, but another choice of orbitals often changes a share by 10 to 60% of itself, and typically moves a centre by 0.1 eV, or by 0.3 for an early metal's d and 0.7 for a metal's p."}, "notes": ["Our DFT code projects the states on free atoms' orbitals, made orthogonal by Löwdin's method, and our own script averages over energy, so counts and shares are approximate.", "A shell's centre is the mean energy of the middle 80% of its filled states, over all its element's atoms, and its marks are the means around their 10% and 90% points. Its count includes its share of the bonds, so a formally empty shell has one too.", "Energies are from the valence-band top, and states are counted down to −12 eV, or −17 for Y 4d, Te 5s, Te 5p and S 3p. A shell may have gaps between its marks, so its centre is a mean and needn't be a level. Weight in a distant band can pull a mark far out, and the centre too.", "The shares of the highest filled and the lowest empty state are means over any states that are degenerate with them. Those within 0.3 eV can differ, since a flatter band nearby can outweigh that state.", "The rest of the states lies in shells that aren't named, such as most elements' outer s, or in no orbital, as between the atoms. Most metals' empty p shells aren't projected on, so their neighbours' counts and shares take in part of that weight.", "The empty d shell of Ca is projected on for the shares, and not for the counts.", "The d shells of Ca and Y are wide enough to take in part of the neighbours' states, so their weight in the filled states can be too high.", "These states are calculated without spin–orbit coupling, which would split Te 5p.", "The remaining notes are on the crystal's structure and ground state.", "r²SCAN puts Cu's and Ag's filled d levels too high, so such a compound's gap is typically 0.6 to 1.1 eV too narrow, and can close."], "values": {"filled_shells": {"Y 4d": {"electrons_per_atom": 1.9, "centre_eV": null, "lower_mark_eV": null, "upper_mark_eV": -1.5}, "Cu 3d": {"electrons_per_atom": 9.8, "centre_eV": -2.62, "lower_mark_eV": -4.0, "upper_mark_eV": -1.3}, "Te 5s": {"electrons_per_atom": 1.8, "centre_eV": -11.41, "lower_mark_eV": -11.7, "upper_mark_eV": -9.3}, "Te 5p": {"electrons_per_atom": 4.9, "centre_eV": -2.88, "lower_mark_eV": -4.8, "upper_mark_eV": -0.9}, "S 3p": {"electrons_per_atom": 5.0, "centre_eV": -3.59, "lower_mark_eV": -4.9, "upper_mark_eV": -1.6}}, "shares_within_0.3_eV_of_the_valence_band_top_percent": {"Te 5p": 60, "Cu 3d": 22, "S 3p": 8, "Ca 3d": 5, "Y 4d": 2, "the rest": 3}, "shares_within_0.3_eV_of_the_conduction_band_bottom_percent": {"Y 4d": 58, "Ca 3d": 27, "S 3p": 5, "Cu 3d": 3, "Te 5p": 1, "the rest": 7}, "shares_of_the_highest_filled_state_percent": {"Te 5p": 66, "Cu 3d": 22, "S 3p": 5, "Ca 3d": 5, "the rest": 2}, "shares_of_the_lowest_empty_state_percent": {"Y 4d": 56, "Ca 3d": 28, "Cu 3d": 5, "S 3p": 3, "Te 5p": 1, "the rest": 7}}, "structure": {"cell": {"a": 3.942, "b": 13.579, "c": 10.979}, "sites": [["Ca", "4c", 0, 0.2062, 0.25], ["Y", "4a", 0, 0, 0], ["Cu", "4c", 0, 0.5173, 0.25], ["Te", "4c", 0, 0.8916, 0.25], ["S", "8f", 0, 0.3774, 0.5851]], "relaxed_in": "r²SCAN", "starting_structure": "a calculated one from the Open Quantum Materials Database"}, "ground_state": {"method": "r²SCAN", "program": "our DFT code", "energy_above_hull_meV_per_atom": 65, "magnetic_order": "none"}, "notes_on_the_results": {"notes": ["Part of Y 4d lies far down, among the s bands, which pull its lower mark down to −11.6 eV, and can pull its centre too, which comes out at −4.07 eV, so neither is given as a value."]}, "run_times": {"this_property": ["Our DFT code, r²SCAN single point with density of states, 2 runs (12 atoms, 192 k-points, 1,125-point k-mesh for the density of states): 34 to 35 s each on 16 vCPUs (AMD EPYC).", "Of these, the runs added for the analysis of the shells (methods run: r²SCAN) used 9.3 vCPU-minutes.", "Of these, the runs added for the analysis of the band edges (methods run: r²SCAN) used 9.1 vCPU-minutes.", "A calculation may also rest on runs that weren't added for it."]}}